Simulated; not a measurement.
{"formula": "Mg6NiIn3", "space_group": "Pnnm", "property": "relaxed structure and formation energy", "method": {"name": "r²SCAN", "program": "dft", "known_error": "On alloys and other crystals with few anions or none in our tests, it missed measured formation enthalpies by 0.05 eV per atom and volumes by 1.5% on average. Its competing phases and elements may have used any of our builds. Put on one zero, their energies agreed within 0.13 meV per atom in nine of ten, but about one magnetic run in fifty ended in another state."}, "notes": ["A learned potential took the relaxation's first steps, and DFT finished it. No distortion of lower symmetry was looked for, except any that an order of spins or orbitals brings, so the crystal may be unstable against one.", "The hull is built from a list of measured and predicted phases of these elements, in the same method. Most of those were relaxed by a learned potential and then loosely by DFT, which in a few left the potential's cell as it was.", "In our tests the cohesive energies of 22 transition metals missed by 0.4 eV per atom on average, and a compound carries its elements' errors in proportion.", "The states at the Fermi level are averaged over about 0.1 eV.", "A label such as Mg1 counts that element's sites, in the structure's order.", "The formation energy is relative to hcp Mg, ferromagnetic fcc Ni and tetragonal In.", "Our list of phases has no other structure of this formula, so none was compared."], "structure": {"cell": {"a": 8.526, "b": 11.12, "c": 4.55}, "sites": [["Mg", "4g", 0.0189, 0.2307, 0], ["Mg", "4g", 0.2868, 0.8858, 0], ["Mg", "4g", 0.3531, 0.5594, 0], ["Ni", "2a", 0, 0, 0], ["In", "2c", 0, 0.5, 0], ["In", "4g", 0.3434, 0.1681, 0]], "relaxed_in": "r²SCAN", "before_relaxation": {"source": "a calculated one from the Alexandria database", "space_group": "Pnnm", "cell": {"a": 8.67, "b": 11.203, "c": 4.576}, "sites": [["Mg", "4g", 0.0277, 0.2292, 0], ["Mg", "4g", 0.2816, 0.886, 0], ["Mg", "4g", 0.3521, 0.5576, 0], ["Ni", "2a", 0, 0, 0], ["In", "2c", 0, 0.5, 0], ["In", "4g", 0.3512, 0.172, 0]]}}, "values": {"formation_energy_eV_per_atom": -0.054, "energy_above_hull_meV_per_atom": 95, "cohesive_energy_eV_per_atom": 2.27, "band_gap_eV": 0.0, "states_at_fermi_level_per_eV_per_atom": 0.36, "unenhanced_sommerfeld_coefficient_mJ_per_K2_per_mol_of_atoms": 0.85, "density_g_per_cm3": 4.23, "volume_Å3_per_atom": 21.57, "magnetic_order": "none", "dimensions_of_bonding": 3, "is_polar": false, "nearest_neighbours_Å": {"Mg–Ni": 2.57, "Mg–In": 2.85}, "neighbours": {"Mg1": "1 Ni at 2.57 Å, 4 In (1 at 2.85, 2 at 2.95 and 1 at 3.00 Å) and 5 Mg (1 at 2.91, 2 at 3.16 and 2 at 3.30 Å)", "Mg2": "1 Ni at 2.75 Å, 5 Mg (1 at 2.91, 2 at 3.21 and 2 at 3.30 Å) and 6 In (3 at 3.18, 1 at 3.21 and 2 at 3.50 Å)", "Mg3": "2 Ni at 2.68 Å, 5 Mg (1 at 2.83, 2 at 3.16 and 2 at 3.21 Å) and 3 In (2 at 3.07 and 1 at 3.08 Å)", "Ni": "8 Mg (2 at 2.57, 4 at 2.68 and 2 at 2.75 Å) [cube]", "In1": "8 Mg (2 at 3.00, 2 at 3.08 and 4 at 3.18 Å) and 4 In at 3.23 Å [cuboctahedron]", "In2": "9 Mg at 2.85 to 3.50 Å, 2 In at 3.23 Å and 1 Ni at 3.47 Å"}, "lowest_mixture_of_other_formulas": [{"formula": "Mg5In2", "space_group": "Ibam", "share_of_atoms": 0.7, "formation_energy_eV_per_atom": -0.119, "structure_is_from": "the Materials Project"}, {"formula": "MgNiIn", "space_group": "Fddd", "share_of_atoms": 0.3, "formation_energy_eV_per_atom": -0.218, "structure_is_from": "Alexandria"}], "energy_above_that_mixture_meV_per_atom": 95}, "notes_on_the_results": {"notes": ["No lower state came from starting with parallel or opposed spins."]}, "run_times": {"relaxation_and_ground_state": ["The learned potential PET-OMat, first guess at the structure, which DFT may not use (20 atoms): 14 s on 4 vCPUs (AMD EPYC).", "r²SCAN single point, 3 runs (20 atoms): from 27 s (72 k-points, light settings) to 56 s (30 k-points, spin-polarised) on 4 vCPUs (Intel Xeon), summing to 2.1 min.", "r²SCAN single point, 6 runs: from 15 s (20 atoms, 72 k-points, spin-polarised, light settings) to 30 s (40 atoms, 36 k-points, spin-polarised, light settings) on 16 vCPUs (Intel Xeon), summing to 2.2 min.", "r²SCAN relaxation, 2 runs (20 atoms): 22 s (96 k-points, 5 steps) and 58 s (216 k-points, 4 steps) on 16 vCPUs (Intel Xeon).", "r²SCAN single point with band energies (20 atoms, 120 k-points, bands at 119 k-points): 35 s on 16 vCPUs (Intel Xeon).", "Together these used 76 vCPU-minutes."]}}